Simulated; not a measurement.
{"formula": "CsTiS2", "space_group": "Ama2", "property": "magnetic ground state among collinear orders", "method": {"name": "r²SCAN+rVV10", "program": "dft", "known_error": "On insulators without a U in our tests, it told rightly whether a magnet has a net moment or is an antiferromagnet in 124 of 135, missed measured ordered moments by 0.4 μB on average, and gave an order to 9 of 22 that really have none. Its competing phases and elements may have used any of our builds. Put on one zero, their energies agreed within 0.13 meV per atom in nine of ten, but about one magnetic run in fifty ended in another state."}, "notes": ["The moments are spins alone, and a site's is that within a sphere whose radius is about 0.4 of its atom's shortest bond.", "A label such as S1 counts that element's sites, in the structure's order.", "Without a U, the gap in r²SCAN+rVV10 of a compound with moments on an open d shell can be several times too narrow."], "caution": "Some of these results are doubtful; see the notes after them.", "values": {"magnetic_order": "antiferromagnetic", "kind_of_order_is_decided_in_this_method": false, "net_moment_μB_per_formula_unit": 0.0, "site_moments_μB": {"Ti": [0.72, -0.72], "S1": [0.03, -0.03], "S2": [0.03, -0.03]}, "list_of_orders": [{"order": "the ground state's order (spins opposed in none of the Ti–Ti pairs at 2.98 Å, none at 7.22 Å and all at 7.39 Å)", "energy_meV_per_magnetic_atom": -0.8}, {"order": "spins opposed in none of the Ti–Ti pairs at 2.98 Å, half at 7.22 Å and 3/4 at 7.39 Å", "energy_meV_per_magnetic_atom": -0.6}, {"order": "spins opposed in none of the Ti–Ti pairs at 2.98 Å, all at 7.22 Å and half at 7.39 Å", "energy_meV_per_magnetic_atom": -0.5}, {"order": "spins opposed in none of the Ti–Ti pairs at 2.98 Å, none at 7.22 Å and half at 7.39 Å", "energy_meV_per_magnetic_atom": -0.4}, {"order": "parallel spins", "energy_meV_per_magnetic_atom": 0}, {"order": "spins opposed in all of the Ti–Ti pairs at 2.98 Å, none at 7.22 Å and all at 7.39 Å (0.2 μB on Ti)", "energy_meV_per_magnetic_atom": 245}]}, "structure": {"cell": {"a": 5.964, "b": 12.898, "c": 7.219}, "sites": [["Cs", "4b", 0.25, 0.1942, 0], ["Ti", "4a", 0, 0, 0.3813], ["S", "4b", 0.25, 0.1086, 0.538], ["S", "4b", 0.25, 0.4094, 0.694]], "relaxed_in": "r²SCAN+rVV10", "starting_structure": "a calculated one from the Alexandria database"}, "ground_state": {"method": "r²SCAN+rVV10", "program": "dft", "energy_above_hull_meV_per_atom": 87}, "notes_on_the_results": {"notes": ["By their coarse meshes of k-points, the list's energies can be several meV off.", "The magnetic order is undecided, since the lowest states are too close to rank with confidence. One of them has a net moment of 1.0 μB per formula unit, and the values are for another. Spins are parallel out to 7.22 Å, and opposed in all of the Ti–Ti pairs at 7.39 Å and in none at 7.81 Å. The spins form alternating (010) layers, 6.4 Å apart.", "This is the lowest state found from 13 collinear starts. The list's distances and energies, per Ti, are from rougher runs with fewer k-points, on the structure relaxed from parallel spins. With the full k-points, and relaxed only where that promised a gain, this state lies 0.8 meV per Ti below parallel spins. Relaxing this order promised next to no gain, so its structure is the one to which the parallel start relaxed. The list leaves out further states, from −0.2 up. In the list, the state at +245 is a metal."]}}